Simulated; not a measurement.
{"formula": "Co3In2Ge2", "space_group": "C2/m", "property": "magnetocrystalline anisotropy and orbital moments", "method": {"name": "r²SCAN with spin–orbit coupling, in the projected form, by second variation, summed by tetrahedra, without the spins' canting", "program": "dft", "known_error": "On 20 ferromagnetic metals in our tests, given their measured structures and orders, it had the measured easy direction for 16 and the anisotropy constant within a factor of two for 10, but another order can reverse its sign. r²SCAN has no unique form for spins that can tilt. On 60 random magnets with small cells, in the DFT code but with smearing, older PAW data and coarser k-meshes, the spin–orbit part in its multicollinear form, which we trust less, differed from the projected form's by a median of 21%, and had the other sign for 6."}, "notes": ["The anisotropy is for 0 K, and includes the dipolar energy. We haven't tested the orbital moments against measurements.", "The remaining notes are on the crystal's structure and ground state.", "r²SCAN puts the magnetic metals Cr, Fe and Co too low in energy beside many of their compounds, so one that has been made can seem unstable, most of all where that element is among its competing phases.", "r²SCAN can give a metal moments that are too large, or that the real one lacks, and can choose the wrong order."], "structure": {"cell": {"a": 12.294, "b": 3.919, "c": 4.829, "beta": 106.75}, "sites": [["Co", "2a", 0, 0, 0], ["Co", "4i", 0.2207, 0, 0.1433], ["In", "4i", 0.1296, 0, 0.564], ["Ge", "4i", 0.384, 0, 0.9789]], "relaxed_in": "r²SCAN", "starting_structure": "a calculated one from the Alexandria database"}, "values": {"anisotropy_constant_MJ_per_m3": 0.28, "anisotropy_energy_meV_per_magnetic_atom": 0.066, "easy_axis": "[0.24 1 0.61]", "hard_axis": "[−0.41 1 −0.50]", "direction_is_clear_of_the_k_point_error": true, "orbital_moments_μB": {"spins along [0.24 1 0.61]": {"Co1": 0.06, "Co2": 0.051}, "spins along [−0.19 −0.36 1]": {"Co1": 0.049, "Co2": 0.047}}}, "ground_state": {"method": "r²SCAN", "program": "dft", "energy_above_hull_meV_per_atom": 140, "magnetic_order": "antiferromagnetic"}, "notes_on_the_results": {"notes": ["In the calculated order, spins are opposed in all of the Co1–Co2 pairs at 2.60 Å and in half of the Co2–Co2 pairs at 2.62 Å. An element's sites are numbered as they come in the structure. The real crystal's pattern can be another.", "Spin–orbit coupling is added to the collinear state by second variation. In r²SCAN the spin moments within atomic spheres are Co1 ±1.01, Co2 ±0.72 μB.", "The easiest direction is [0.24 1 0.61]. Spins along [−0.19 −0.36 1] cost 0.066 meV per magnetic atom more, and along [−0.41 1 −0.50], the hardest, 0.096. The barrier between the first two is K = 0.283 MJ/m³, to within about 0.009 from the k-points and how they are summed. The order has less symmetry than the crystal, and this is for the domain whose spins are reversed by the shortest step along [110] and kept by that along [1 −1 0].", "In meV per magnetic atom, the energy along [−0.19 −0.36 1] less that along [0.24 1 0.61] is made of +0.061 from spin–orbit coupling in second variation with smearing, +0.004 from removing the smearing and +0.000 from the dipolar fields between the atoms (without a sample's shape). Half the change in each element's spin–orbit energy is Co +0.057, In +0.014, Ge −0.011. That splits what two elements cause together equally between them, and would add up to the first part if second order were exact.", "Orbital moments are means over a site's atoms, projected on orthogonalised (Löwdin) atomic orbitals, in second variation, and positive where parallel to the atom's spin.", "The dipolar part is summed over the spin density of the run without spin–orbit coupling. It leaves out each atom's field on itself, taking an atom to be all the points that lie nearest to it.", "In its projected form, r²SCAN sees the spin density only along the direction that is being tested, so a tilt of the spins away from that direction has no exchange field. Symmetry lets the spins cant when they lie along some of these directions. The projected form leaves out the energy of that canting, which can exceed the whole anisotropy, and reverse its sign.", "The finest k-mesh has 1,440 points. The directions' energies are summed on it by tetrahedra, which have no smearing but converge more slowly with the k-mesh. The density, the spin and orbital moments and the elements' shares have a Gaussian smearing of 0.1 eV. The PAW data and the cutoff, of 561 eV, are the defaults of the DFT code."]}, "run_times": {"this_property": ["r²SCAN single point (14 atoms, 180 k-points, spin-polarised): 1.9 min on 16 vCPUs (Intel Xeon).", "NumPy and SciPy, dipolar sum over the spin density: 24 s on 16 vCPUs (Intel Xeon).", "r²SCAN single point with force-theorem magnetic anisotropy, continued from the converged state (14 atoms, 180 k-points, 1,440-point k-mesh for the non-self-consistent bands, spin-polarised): 8.6 min on 16 vCPUs (Intel Xeon).", "Together these used 2.9 vCPU-hours."]}}